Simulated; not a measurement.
{"formula": "MnAl2", "space_group": "I4_1/amd", "property": "magnetic ground state among collinear orders", "method": {"name": "r²SCAN", "program": "dft", "known_error": "On metals of V to Ni other than oxides and halides in our tests, it told rightly whether a magnet has a net moment or is an antiferromagnet in 82 of 96, made strong magnets' net moments 14% too large on average, and gave moments to 13 of 22 that have no magnetic order. Its competing phases and elements may have used any of our builds. Put on one zero, their energies agreed within 0.13 meV per atom in nine of ten, but about one magnetic run in fifty ended in another state."}, "notes": ["The moments are spins alone, and a site's is that within a sphere whose radius is about 0.4 of its atom's shortest bond.", "A label such as Al1 counts that element's sites, in the structure's order.", "Moments that are too large can reverse the polarisation's sign, as they do in iron.", "In our tests r²SCAN made most magnetic metals' net moments too large, a few by over half. A weak moment can be several times too large, and even a large one may not be real.", "r²SCAN's large moments on Mn made several metals' volumes over 5% too large in our tests."], "caution": "Some of these results are doubtful; see the notes after them.", "values": {"magnetic_order": "ferromagnetic", "kind_of_order_is_decided_in_this_method": true, "net_moment_μB_per_formula_unit": 2.82, "magnetisation_T": 0.78, "site_moments_μB": {"Mn": 3.01, "Al1": -0.08, "Al2": -0.1}, "spin_polarisation_at_fermi_level_percent": -26, "list_of_orders": [{"order": "parallel spins", "energy_meV_per_magnetic_atom": 0}, {"order": "spins opposed in all of the Mn–Mn pairs at 2.83 Å and none at 3.72 Å", "energy_meV_per_magnetic_atom": 17.2}, {"order": "spins opposed in half of the Mn–Mn pairs at 2.83 Å and all at 3.72 Å", "energy_meV_per_magnetic_atom": 43}, {"order": "spins opposed in 1/4 of the Mn–Mn pairs at 2.83 Å and none at 3.72 Å", "energy_meV_per_magnetic_atom": 62}]}, "structure": {"origin_choice": 2, "cell": {"a": 3.82, "c": 23.245}, "sites": [["Mn", "8e", 0, 0.25, 0.295], ["Al", "8e", 0, 0.25, 0.125], ["Al", "8e", 0, 0.25, 0.7888]], "relaxed_in": "r²SCAN", "starting_structure": "a calculated one from the Alexandria database"}, "ground_state": {"method": "r²SCAN", "program": "dft", "energy_above_hull_meV_per_atom": 18}, "notes_on_the_results": {"notes": ["By their coarse meshes of k-points, the list's energies can be several meV off.", "The polarisation is averaged over about 0.1 eV, and is negative since it favours the minority spin.", "This is the lowest state found from 11 collinear starts. The list's distances and energies, per Mn, are from rougher runs with fewer k-points, on the structure relaxed from parallel spins. With the two compared states relaxed and with the full k-points, the best other state lies 8.0 meV per Mn higher. The list leaves out further states, from +75 up."]}}